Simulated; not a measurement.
{"formula": "Cr3Rh", "space_group": "Pm-3n", "property": "core-level shift in X-ray photoemission", "of": {"line": "Rh 3d", "reference": "rhodium, in space group 225"}, "method": {"name": "r²SCAN without spin–orbit coupling, with a core electron lifted to the Fermi level on one atom in a supercell of 32 atoms, and the valence electrons relaxed (ΔSCF). Our own script subtracts the reference crystal's result", "program": "VASP 6.6.1", "known_error": "Our only tests on magnets were ten lines of Fe, Co, Ni, NiO, Co₃Sn₂S₂, CuBi₂O₄ and VN (to which r²SCAN gives moments), of which divalent Cu's lay 1.5 eV below the measured one, and the others from 0.7 below to 0.4 above, while in ionic oxides without moments most lines were about 1 eV too high."}, "notes": ["A positive shift is a higher binding energy than the reference's. The initial-state part is from the level's depth in the ground state, and the screening part is positive where the hole is screened less well than in the reference. Satellites, vibrations and surfaces are left out.", "The level's depth is from the crystal's own cell, and the screening part from two runs of the supercell with the same settings, with the hole and without. There the hole's atom is a species of its own, and the others may have softer PAW files.", "The reference was calculated at its measured structure.", "The remaining notes are on the crystal's structure and ground state.", "r²SCAN puts the magnetic metals Cr, Fe and Co too low in energy beside many of their compounds, so one that has been made can seem unstable, most of all where that element is among its competing phases.", "r²SCAN can give a metal moments that are too large, or that the real one lacks, and can choose the wrong order."], "caution": "The crystal's structure or ground state is in some doubt; see the notes after the results.", "structure": {"cell": {"a": 4.747}, "sites": [["Cr", "6c", 0.25, 0, 0.5], ["Rh", "2a", 0, 0, 0]], "relaxed_in": "r²SCAN", "starting_structure": "a calculated one from the Materials Project"}, "values": {"binding_energy_from_the_fermi_level_eV": 307.04, "binding_energy_shift_eV": -0.16, "initial_state_part_eV": -0.38, "screening_part_eV": 0.22, "counted_from": "the Fermi level", "reference_counted_from": "the Fermi level"}, "ground_state": {"method": "r²SCAN", "program": "our DFT code", "energy_above_hull_meV_per_atom": 142, "magnetic_order": "antiferromagnetic"}, "notes_on_the_results": {"notes": ["The spins were started in the crystal's antiferromagnetic order. The reference, rhodium, is calculated with no moments allowed, so any shift includes what the moments themselves do.", "The remaining notes are on the crystal's structure and ground state.", "In its magnetic order, a distortion strains the crystal by up to 1.1%, which is averaged out in the structure that is given."]}, "run_times": {"this_property": ["VASP, r²SCAN ground state with its core levels, 2 runs: 19 s (1 atom, 25×25×25 k-mesh) and 6.5 min (8 atoms, 864 k-points, spin-polarised) on 16 vCPUs.", "VASP, r²SCAN ΔSCF core-level binding energy from a ground state and a core-hole run, 2 runs (4×4×4 k-mesh): 7.0 min (27 atoms) and 29 min (32 atoms, spin-polarised) on 16 vCPUs (AMD EPYC).", "Together these used 11 vCPU-hours.", "Its runs, timed or not, include those on its reference."]}}